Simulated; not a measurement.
{"formula": "Ca2YPt4Ge3", "space_group": "P-4m2", "property": "electric field gradients and quadrupole couplings", "method": {"name": "r²SCAN", "program": "dft", "known_error": "These runs use's own PAW data, which differ from the ground state's."}, "notes": ["The gradients are for atoms at rest. Vzz is the tensor's principal value of largest size. A coupling is the size of eQVzz/h, for the isotope's tabulated quadrupole moment Q (Stone, IAEA, INDC(NDS)-0833, 2021). A site's number counts its element's sites in the structure's order.", "Spin–orbit coupling is left out, which can move the gradients at and beside Pt. In our tests it moved some heavy elements' by next to nothing, and Bi's in Bi₂Se₃ by over half."], "caution": "Some of these results are doubtful; see the notes after them.", "structure": {"cell": {"a": 4.272, "c": 11.043}, "sites": [["Ca", "2g", 0, 0.5, 0.2729], ["Y", "1a", 0, 0, 0], ["Pt", "1c", 0.5, 0.5, 0.5], ["Pt", "1d", 0, 0, 0.5], ["Pt", "2g", 0, 0.5, 0.8405], ["Ge", "1b", 0.5, 0.5, 0], ["Ge", "2g", 0, 0.5, 0.622]], "relaxed_in": "r²SCAN", "starting_structure": "a calculated one from the Alexandria database"}, "values": {"sites": {"Ca": {"Vzz_1e21_V_per_m2": 1.09, "asymmetry": 0.42, "isotope": "43Ca", "quadrupole_coupling_size_MHz": 1.08, "highest_NQR_line_MHz": 0.227}, "Y": {"Vzz_1e21_V_per_m2": 5.45, "asymmetry": 0.0}, "Pt1": {"Vzz_1e21_V_per_m2": 9.56, "asymmetry": 0.0, "Vzz_axis": "along c"}, "Pt2": {"Vzz_1e21_V_per_m2": 4.78, "asymmetry": 0.0, "Vzz_axis": "along c"}, "Pt3": {"Vzz_1e21_V_per_m2": 36.4, "asymmetry": 0.05, "Vzz_axis": "at right angles to c"}, "Ge1": {"Vzz_1e21_V_per_m2": 8.99, "asymmetry": 0.0, "isotope": "73Ge", "quadrupole_coupling_size_MHz": 42.6, "highest_NQR_line_MHz": 7.1}, "Ge2": {"Vzz_1e21_V_per_m2": -4.75, "asymmetry": 0.19, "isotope": "73Ge", "quadrupole_coupling_size_MHz": 22.5, "highest_NQR_line_MHz": 3.74}}}, "ground_state": {"method": "r²SCAN", "program": "dft", "energy_above_hull_meV_per_atom": 109, "magnetic_order": "none"}, "notes_on_the_results": {"notes": ["By Löwdin's projections in the DFT code, Pt1's d orbitals hold 9.04 electrons, and dxy + dx²−y² − (dxz + dyz)/2 − dz² is −0.06, with z along the axis of Vzz; Pt2's d orbitals hold 9.03 electrons, and dxy + dx²−y² − (dxz + dyz)/2 − dz² is −0.03, with z along the axis of Vzz; Pt3's d orbitals hold 9.05 electrons, and dxy + dx²−y² − (dxz + dyz)/2 − dz² is −0.04, with z along the axis of Vzz. These counts move charge from anions to cations, so they compare only between sites with like neighbours, and to about 0.03 electron. A positive imbalance makes Vzz more positive, but uneven p orbitals, which aren't counted, often outweigh it.", "The gradient at Pt1, Pt2 and Pt3 is what is left of large parts that cancel.", "At Ca, Y, Ge1 and Ge2, a coarser mesh of k-points may change the gradient by up to a quarter, or by 0.04 × 10²¹ V/m² where it is small.", "We haven't compared a gradient at Pt1, Pt2 and Pt3 with measurement, so the known error doesn't cover it."]}, "run_times": {"this_property": ["r²SCAN single point with electric field gradients (10 atoms, 1,960 k-points): 2.0 min on 4 vCPUs (Intel Xeon).", "r²SCAN single point with electric field gradients on a coarser k-mesh as a check (10 atoms, 968 k-points): 1.7 min on 4 vCPUs (Intel Xeon).", "r²SCAN single point (10 atoms, 432 k-points): 84 s on 4 vCPUs (Intel Xeon).", "Together these used 21 vCPU-minutes."]}}